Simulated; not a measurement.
{"material": "amorphous La₄₈Hf₄₄Zr₈ oxide", "nominal_atomic_percent": {"Hf": 15.94, "La": 17.39, "O": 63.77, "Zr": 2.9}, "how_its_cells_were_made": "The learned potential PET-MAD-S 1.6 cooled 6 melts of about 101 atoms (starting temperature 4400 to 4500 K) at 97 to 99 K/ps, with its pressure corrected to DFT's, to 45% of their starting temperature, and then to 300 K in a few ps. VASP, in r²SCAN+rVV10 without spin, then relaxed each glass's atoms and volume at 0 K. Springs kept the hot anions from pairing. So fast a quench leaves more disorder than a real glass has, and the composition may really crystallise or unmix.", "cell": "Number 5 of 6. One cell's values scatter about the glass's.", "atoms_in_the_cell": {"Hf": 16, "La": 18, "O": 65, "Zr": 3}, "structure": {"method": "A learned potential's quench, last relaxed in r²SCAN+rVV10 by our DFT code.", "cubic_cell_side_angstrom": 11.405, "positions_angstrom": {"Hf": [[10.11, 2.64, 5.63], [11.09, 8.2, 4.84], [10.84, 9.99, 10.58], [8.45, 10.73, 5.19], [2.22, 3.8, 5.55], [10.71, 5.71, 6.53], [1.67, 9.08, 7.4], [11.14, 0.43, 7.84], [9.37, 9.11, 2.31], [5.03, 3.5, 8.05], [7.07, 9.13, 10.43], [7.35, 7.55, 5.37], [4.93, 1.28, 10.46], [5.19, 5.29, 4.5], [2.87, 1.48, 7.73], [0.8, 3.43, 1.98]], "La": [[2.28, 6.48, 3.08], [10.9, 3.65, 9.44], [5.54, 10.59, 7.64], [3.68, 1.9, 2.61], [6.34, 2.07, 5.13], [4.59, 7.07, 7.55], [3.54, 9.24, 10.64], [9.84, 1.24, 2.27], [7.54, 5.44, 9.17], [1.62, 1.36, 10.99], [9.36, 8.37, 8.01], [6.51, 7.15, 1.84], [8.35, 1.15, 9.66], [9.46, 5.26, 3.32], [4.04, 4.79, 11.27], [1.4, 10.15, 2.15], [4.5, 9.57, 4.34], [6.47, 11.04, 1.64]], "O": [[2.66, 1.79, 5.6], [6.34, 2.6, 9.43], [5.0, 5.25, 9.09], [9.91, 5.64, 8.35], [2.1, 3.81, 3.54], [0.37, 5.45, 1.66], [3.14, 3.58, 7.36], [1.2, 1.35, 1.94], [11.36, 8.36, 2.82], [9.72, 2.08, 7.71], [3.76, 9.36, 6.67], [5.27, 7.3, 5.35], [1.12, 1.91, 8.64], [9.3, 9.03, 4.37], [10.79, 3.08, 3.59], [4.57, 5.88, 2.66], [3.09, 8.59, 2.87], [4.96, 3.39, 3.92], [5.49, 8.72, 9.11], [1.3, 9.36, 5.31], [7.13, 5.9, 4.06], [1.12, 5.13, 10.08], [6.47, 5.2, 0.18], [6.34, 11.19, 10.07], [7.07, 6.78, 7.25], [2.82, 11.24, 3.7], [0.44, 4.03, 6.44], [5.83, 4.23, 6.4], [5.48, 0.6, 3.37], [6.58, 11.29, 5.68], [3.93, 0.3, 0.52], [10.69, 0.59, 9.9], [8.72, 1.43, 4.89], [4.95, 1.55, 7.24], [10.96, 8.0, 10.7], [8.66, 3.6, 10.39], [0.21, 6.27, 4.6], [5.38, 2.59, 0.64], [2.61, 6.98, 0.4], [7.96, 1.29, 0.56], [3.66, 0.06, 9.13], [11.17, 2.84, 0.32], [9.84, 10.72, 6.69], [9.4, 7.1, 5.77], [3.27, 5.53, 5.3], [0.22, 7.64, 6.93], [7.94, 9.26, 0.87], [10.45, 10.43, 1.12], [0.16, 1.38, 6.03], [2.55, 3.4, 0.88], [2.64, 8.07, 8.78], [6.65, 8.8, 3.63], [7.99, 7.5, 9.89], [9.34, 4.47, 5.64], [1.71, 11.19, 7.17], [0.1, 9.83, 8.57], [3.64, 2.6, 9.65], [8.29, 3.54, 2.24], [5.5, 8.89, 0.43], [7.64, 9.24, 6.52], [11.28, 11.17, 3.78], [8.85, 7.16, 2.19], [1.39, 10.35, 11.13], [8.82, 10.06, 9.69], [8.42, 10.93, 3.01]], "Zr": [[1.36, 0.09, 5.04], [0.75, 6.51, 11.33], [7.33, 3.36, 0.56]]}}, "density": {"method": "The volume that VASP's r²SCAN+rVV10 gave after the learned potential's quench.", "known_error": "It was 4% from the measured density (root mean square) in 45 oxide glasses and dense films.", "g_per_cm3": 7.46}, "thermal_conductivity": {"method": "Calculated by the harmonic theory of Allen and Feldman, in r²SCAN+rVV10 without spin, by our plane-wave PAW DFT code. That relaxed the cell's atoms again at its volume, to 0.003 eV/Å, and found its force constants by perturbation theory, at 500 eV and Γ. They were interpolated to 4×4×4 wavevectors, with the long-ranged forces of the Born charges. A mode's diffusivity sums its couplings to the others by the heat flux, and we gave that sum's delta function a Gaussian's standard deviation of 0.93 meV, which is four spacings of the lower half of the modes. The modes have Bose–Einstein statistics, and the structure is frozen at every temperature. Anharmonicity, the long free paths of sound waves, any electrons' heat and a film's interfaces are left out.", "known_error": "It usually reads low, and it failed its check on films. For about 55 bulk oxide glasses at room temperature, it gave a median 0.8 of the measured value, and 0.65 to 1.1 for eight in ten. About a quarter of those were measured as diffusivities, which we multiplied by our own heat capacities. For 19 oxide and nitride films the median was 0.8 too, but that range was 0.5 to 1.6, and it predicted the changes between one laboratory's films no better than assuming none. In–Zn and In–Ga–Zn oxides read 0.45 to 0.75, and no oxide of Hf or Zr could be checked. Other temperatures are nearly unchecked, and the cold values can be much lower still, as Si₃N₄'s was at 100 K.", "at_300_k_w_per_m_k": 0.759, "along_x_y_and_z_at_300_k_w_per_m_k": [0.742, 0.751, 0.783], "by_temperature_w_per_m_k": {"100 K": 0.408, "150 K": 0.547, "200 K": 0.645, "250 K": 0.713, "300 K": 0.759, "400 K": 0.814, "500 K": 0.844, "600 K": 0.861}}, "dielectric_response": {"method": "Perturbation theory in r²SCAN+rVV10 by our DFT code, on a shifted 2×2×2 mesh, with the ions' part from the harmonic modes at Γ. One soft mode can dominate that part in a cell.", "known_error": "These weren't themselves checked against measurements. In 356 oxide cells both constants were a median 2% above those of a method in VASP, whose static constant erred by about 25% against measured oxides. That one was 1.6 to 1.8 times too high for five of nine films with much La or Zr, and only 0.4 to 0.6 of the four highest measured constants, those of Nb₂O₅, SrTa₂O₆, LaLuO₃ and a bismuth borate.", "electronic_dielectric_constant": 4.29, "static_dielectric_constant": 21.9, "mean_born_charges_e": {"Hf": 4.86, "La": 4.15, "O": -2.55, "Zr": 4.52}}, "run_times": ["r²SCAN+rVV10 relaxation, perturbation theory with a field and Allen–Feldman sums in our DFT code (102 atoms): 856 s on 16 vCPUs (AMD EPYC)."]}